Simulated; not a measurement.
{"series": "Wet etching of Si(CH₃)₂(OH)–OSi(OH)₃, with 3 further water molecules", "what_changes": "the etchant", "about": "These values are gathered from the members' own records, and the series may have further members that aren't given here. A pair of members is compared in the methods that have both. The methods disagree on it if two put it in opposite orders, each by more than any stated margin, and it's otherwise too close to tell if one is within that margin. Signs are counted likewise. A percentage is null where the mean size is within the margin. Agreement between methods doesn't show that they're right.", "quantities": [{"quantity": "the free-energy barrier at 25 °C, in kJ/mol, as the largest rise from the separate reactants, their complex or an intermediate", "methods_and_checks": ["Each cluster is a free molecule, whose name gives the bond that breaks after a dash, or as atoms 1 and 2 of its SMILES, and one step's rate isn't a film's etch rate. The functionals' values are def2-TZVPD single points by PySCF 2.15.1, in SMD water unless another continuum is named, on B3LYP-D4's structures, which a learned potential proposed, and with B3LYP-D4's vibrations. Any CCSD(T) is Psi4 1.11's DLPNO, with MP2's correction to the basis limit and ωB97M-V's solvation. The separate reactants are the cluster alone, and the etchant with its waters, each at 1 mol/L but for water, which is pure. Every method's barrier is along the path whose top is the lowest found by ωB97M-V, though it may start from a minimum beside that path, and every method's highest free energy is on that same path, which needn't be the lowest by the other methods. These calculations missed their check against measurements. ωB97M-V's barriers are 13 kJ/mol (17%) off on average for molecules in water, and order 49 of 53 clearly different pairs rightly, but its differences are about as far off as the measured ones are large. Against films' etch rates it's 27 kJ/mol (30%) off for Si, Ge and their compounds, and 44 (54%) too low for metals' oxides. It orders only 24 of 35 clear pairs of films rightly, and wrongly makes nitride faster than silica in dilute HF, and Ge slower than Si in H₂O₂.", {"for": ["OH⁻", "H₃O⁺ (hydrolysis)", "water, helped by H₃PO₄", "water, helped by NH₃", "OH⁻ with N(CH₃)₄⁺"], "about": "Water's own path also runs in such a bath, so a barrier above water's doesn't mean that this etchant slows the step."}, {"for": ["H₃O⁺ (hydrolysis)"], "about": "H₃O⁺ has to stay beside the bond, and one of its own few waters attacks, so its barrier is probably higher than in a bath. "}, {"for": ["two HF", "HF with H₃O⁺", "F⁻ with NH₄⁺", "HF₂⁻ with NH₄⁺", "HF with HCl", "HF with H₃PO₄", "H₃PO₄ with H₃O⁺", "OH⁻ with N(CH₃)₄⁺"], "about": "The etchant's parts start together, and the cost of bringing them together from a dilute bath is left out."}], "members": [{"member": "water", "note": "Associative.", "ωB97M-V": 129.5, "PBE0-D3(BJ)": 129.1, "r²SCAN-D4": 122.7, "LC-ωPBE-D3(BJ)": 130.2, "ωB97M-V in C-PCM": 139.5}, {"member": "OH⁻", "note": "Associative.", "ωB97M-V": 77.1, "PBE0-D3(BJ)": 86.6, "r²SCAN-D4": 83.6, "LC-ωPBE-D3(BJ)": 83.0, "ωB97M-V in C-PCM": 83.1}, {"member": "H₃O⁺ (hydrolysis)", "note": "Associative.", "PBE0-D3(BJ)": 101.9, "r²SCAN-D4": 100.0, "LC-ωPBE-D3(BJ)": 102.9, "ωB97M-V in C-PCM": 93.4}, {"member": "HF", "note": "Associative.", "ωB97M-V": 84.6, "PBE0-D3(BJ)": 84.6, "r²SCAN-D4": 76.9, "LC-ωPBE-D3(BJ)": 88.1, "ωB97M-V in C-PCM": 93.1}, {"member": "F⁻", "note": "Associative.", "ωB97M-V": 70.0, "PBE0-D3(BJ)": 79.0, "r²SCAN-D4": 73.0, "LC-ωPBE-D3(BJ)": 83.4, "ωB97M-V in C-PCM": 71.6}, {"member": "two HF", "note": "Associative. Its zero leaves out the coming together of HF and HF from a dilute bath, whose free energy is +4 kJ/mol by ωB97M-V at 1 mol/L, from three waters round each.", "ωB97M-V": 66.6, "PBE0-D3(BJ)": 68.4, "r²SCAN-D4": 63.6, "LC-ωPBE-D3(BJ)": 70.7, "ωB97M-V in C-PCM": 69.7}, {"member": "H₂F₃⁻", "note": "Associative.", "ωB97M-V": 65.1, "PBE0-D3(BJ)": 79.5, "r²SCAN-D4": 77.2, "LC-ωPBE-D3(BJ)": 74.8, "ωB97M-V in C-PCM": 68.4}, {"member": "HF with H₃O⁺", "note": "Direct. Its zero leaves out the coming together of HF and H₃O⁺ from a dilute bath, whose free energy is +21 kJ/mol by ωB97M-V at 1 mol/L, from three waters round each.", "ωB97M-V": 71.3, "PBE0-D3(BJ)": 78.1, "r²SCAN-D4": 71.2, "LC-ωPBE-D3(BJ)": 76.1, "ωB97M-V in C-PCM": 82.2}, {"member": "F⁻ with NH₄⁺", "note": "Associative. Its zero leaves out the coming together of F⁻ and NH₄⁺ from a dilute bath, whose free energy is −6 kJ/mol by ωB97M-V at 1 mol/L, from three waters round each.", "ωB97M-V": 81.1, "PBE0-D3(BJ)": 81.2, "r²SCAN-D4": 75.3, "LC-ωPBE-D3(BJ)": 89.9, "ωB97M-V in C-PCM": 72.4}, {"member": "HF₂⁻ with NH₄⁺", "note": "Associative. Its zero leaves out the coming together of HF₂⁻ and NH₄⁺ from a dilute bath, whose free energy is +11 kJ/mol by ωB97M-V at 1 mol/L, from three waters round each.", "ωB97M-V": 68.5, "PBE0-D3(BJ)": 70.9, "r²SCAN-D4": 67.4, "LC-ωPBE-D3(BJ)": 73.0, "ωB97M-V in C-PCM": 71.0}, {"member": "HF with HCl", "note": "Associative. Its zero leaves out the coming together of Cl⁻, H₃O⁺ and HF from a dilute bath, whose free energy is +45 kJ/mol by ωB97M-V at 1 mol/L, from three waters round each.", "ωB97M-V": 53.5, "PBE0-D3(BJ)": 61.6, "r²SCAN-D4": 54.1, "LC-ωPBE-D3(BJ)": 58.2, "ωB97M-V in C-PCM": 55.0}, {"member": "HF with H₃PO₄", "note": "Associative. Its zero leaves out the coming together of HF and H₃PO₄ from a dilute bath, whose free energy is +3 kJ/mol by ωB97M-V at 1 mol/L, from three waters round each.", "ωB97M-V": 82.6, "PBE0-D3(BJ)": 78.7, "r²SCAN-D4": 71.3, "LC-ωPBE-D3(BJ)": 81.0, "ωB97M-V in C-PCM": 92.9}, {"member": "H₃PO₄", "note": "Direct. Its record lists a doubt.", "ωB97M-V": 94.6, "PBE0-D3(BJ)": 97.2, "r²SCAN-D4": 94.9, "LC-ωPBE-D3(BJ)": 93.8, "ωB97M-V in C-PCM": 95.6}, {"member": "H₂PO₄⁻", "note": "Associative. Its record lists a doubt.", "ωB97M-V": 103.0, "PBE0-D3(BJ)": 106.3, "r²SCAN-D4": 103.0, "LC-ωPBE-D3(BJ)": 101.2, "ωB97M-V in C-PCM": 116.6}, {"member": "H₃PO₄ with H₃O⁺", "note": "Associative. Its zero leaves out the coming together of H₃PO₄ and H₃O⁺ from a dilute bath, whose free energy is +10 kJ/mol by ωB97M-V at 1 mol/L, from three waters round each.", "ωB97M-V": 103.3, "PBE0-D3(BJ)": 99.8, "r²SCAN-D4": 98.3, "LC-ωPBE-D3(BJ)": 102.7, "ωB97M-V in C-PCM": 113.3}, {"member": "water, helped by H₃PO₄", "note": "Associative.", "ωB97M-V": 100.3, "PBE0-D3(BJ)": 103.4, "r²SCAN-D4": 98.9, "LC-ωPBE-D3(BJ)": 104.6, "ωB97M-V in C-PCM": 103.1}, {"member": "water, helped by NH₃", "note": "Associative.", "ωB97M-V": 87.6, "PBE0-D3(BJ)": 87.9, "r²SCAN-D4": 86.9, "LC-ωPBE-D3(BJ)": 90.8, "ωB97M-V in C-PCM": 92.7}, {"member": "OH⁻ with N(CH₃)₄⁺", "note": "Associative. Its zero leaves out the coming together of C₄H₁₂N⁺ and OH⁻ from a dilute bath, whose free energy is +6 kJ/mol by ωB97M-V at 1 mol/L, from three waters round each.", "ωB97M-V": 82.4, "PBE0-D3(BJ)": 92.0, "r²SCAN-D4": 90.9, "LC-ωPBE-D3(BJ)": 89.8, "ωB97M-V in C-PCM": 86.8}, {"member": "HO₂⁻, keeping its O–O bond", "note": "Associative.", "ωB97M-V": 61.9, "PBE0-D3(BJ)": 73.3, "r²SCAN-D4": 70.2, "LC-ωPBE-D3(BJ)": 68.2, "ωB97M-V in C-PCM": 67.8}]}, {"quantity": "the path's highest free energy above the separate reactants at 25 °C, in kJ/mol", "methods_and_checks": ["Each cluster is a free molecule, whose name gives the bond that breaks after a dash, or as atoms 1 and 2 of its SMILES, and one step's rate isn't a film's etch rate. The functionals' values are def2-TZVPD single points by PySCF 2.15.1, in SMD water unless another continuum is named, on B3LYP-D4's structures, which a learned potential proposed, and with B3LYP-D4's vibrations. Any CCSD(T) is Psi4 1.11's DLPNO, with MP2's correction to the basis limit and ωB97M-V's solvation. The separate reactants are the cluster alone, and the etchant with its waters, each at 1 mol/L but for water, which is pure. Every method's barrier is along the path whose top is the lowest found by ωB97M-V, though it may start from a minimum beside that path, and every method's highest free energy is on that same path, which needn't be the lowest by the other methods. These calculations missed their check against measurements. ωB97M-V's barriers are 13 kJ/mol (17%) off on average for molecules in water, and order 49 of 53 clearly different pairs rightly, but its differences are about as far off as the measured ones are large. Against films' etch rates it's 27 kJ/mol (30%) off for Si, Ge and their compounds, and 44 (54%) too low for metals' oxides. It orders only 24 of 35 clear pairs of films rightly, and wrongly makes nitride faster than silica in dilute HF, and Ge slower than Si in H₂O₂.", {"for": ["OH⁻", "H₃O⁺ (hydrolysis)", "water, helped by H₃PO₄", "water, helped by NH₃", "OH⁻ with N(CH₃)₄⁺"], "about": "Water's own path also runs in such a bath, so a barrier above water's doesn't mean that this etchant slows the step."}, {"for": ["H₃O⁺ (hydrolysis)"], "about": "H₃O⁺ has to stay beside the bond, and one of its own few waters attacks, so its barrier is probably higher than in a bath. "}, {"for": ["two HF", "HF with H₃O⁺", "F⁻ with NH₄⁺", "HF₂⁻ with NH₄⁺", "HF with HCl", "HF with H₃PO₄", "H₃PO₄ with H₃O⁺", "OH⁻ with N(CH₃)₄⁺"], "about": "The etchant's parts start together, and the cost of bringing them together from a dilute bath is left out."}], "members": [{"member": "water", "ωB97M-V": 129.5, "PBE0-D3(BJ)": 127.1, "r²SCAN-D4": 118.3, "LC-ωPBE-D3(BJ)": 130.2, "ωB97M-V in C-PCM": 139.5}, {"member": "OH⁻", "ωB97M-V": 52.7, "PBE0-D3(BJ)": 60.7, "r²SCAN-D4": 52.8, "LC-ωPBE-D3(BJ)": 64.0, "ωB97M-V in C-PCM": 52.7}, {"member": "H₃O⁺ (hydrolysis)", "PBE0-D3(BJ)": 101.9, "r²SCAN-D4": 100.0, "LC-ωPBE-D3(BJ)": 102.9, "ωB97M-V in C-PCM": 93.4}, {"member": "HF", "ωB97M-V": 84.6, "PBE0-D3(BJ)": 84.6, "r²SCAN-D4": 76.9, "LC-ωPBE-D3(BJ)": 88.1, "ωB97M-V in C-PCM": 93.1}, {"member": "F⁻", "ωB97M-V": 70.0, "PBE0-D3(BJ)": 76.2, "r²SCAN-D4": 65.8, "LC-ωPBE-D3(BJ)": 83.4, "ωB97M-V in C-PCM": 67.3}, {"member": "two HF", "ωB97M-V": 66.6, "PBE0-D3(BJ)": 68.4, "r²SCAN-D4": 63.6, "LC-ωPBE-D3(BJ)": 70.7, "ωB97M-V in C-PCM": 69.7}, {"member": "H₂F₃⁻", "ωB97M-V": 62.6, "PBE0-D3(BJ)": 72.7, "r²SCAN-D4": 62.6, "LC-ωPBE-D3(BJ)": 74.8, "ωB97M-V in C-PCM": 68.4}, {"member": "HF with H₃O⁺", "ωB97M-V": 71.3, "PBE0-D3(BJ)": 78.1, "r²SCAN-D4": 71.2, "LC-ωPBE-D3(BJ)": 76.1, "ωB97M-V in C-PCM": 82.2}, {"member": "F⁻ with NH₄⁺", "ωB97M-V": 81.1, "PBE0-D3(BJ)": 81.2, "r²SCAN-D4": 75.3, "LC-ωPBE-D3(BJ)": 89.9, "ωB97M-V in C-PCM": 72.4}, {"member": "HF₂⁻ with NH₄⁺", "ωB97M-V": 68.5, "PBE0-D3(BJ)": 69.2, "r²SCAN-D4": 62.9, "LC-ωPBE-D3(BJ)": 73.0, "ωB97M-V in C-PCM": 71.0}, {"member": "HF with HCl", "ωB97M-V": 53.5, "PBE0-D3(BJ)": 57.4, "r²SCAN-D4": 50.9, "LC-ωPBE-D3(BJ)": 58.2, "ωB97M-V in C-PCM": 55.0}, {"member": "HF with H₃PO₄", "ωB97M-V": 82.6, "PBE0-D3(BJ)": 78.7, "r²SCAN-D4": 71.3, "LC-ωPBE-D3(BJ)": 81.0, "ωB97M-V in C-PCM": 92.9}, {"member": "H₃PO₄", "ωB97M-V": 94.6, "PBE0-D3(BJ)": 93.4, "r²SCAN-D4": 89.8, "LC-ωPBE-D3(BJ)": 93.8, "ωB97M-V in C-PCM": 95.6}, {"member": "H₂PO₄⁻", "ωB97M-V": 93.2, "PBE0-D3(BJ)": 88.4, "r²SCAN-D4": 82.9, "LC-ωPBE-D3(BJ)": 89.4, "ωB97M-V in C-PCM": 97.4}, {"member": "H₃PO₄ with H₃O⁺", "ωB97M-V": 103.3, "PBE0-D3(BJ)": 99.8, "r²SCAN-D4": 98.3, "LC-ωPBE-D3(BJ)": 102.7, "ωB97M-V in C-PCM": 113.3}, {"member": "water, helped by H₃PO₄", "ωB97M-V": 100.3, "PBE0-D3(BJ)": 103.4, "r²SCAN-D4": 98.9, "LC-ωPBE-D3(BJ)": 104.6, "ωB97M-V in C-PCM": 103.1}, {"member": "water, helped by NH₃", "ωB97M-V": 87.6, "PBE0-D3(BJ)": 87.6, "r²SCAN-D4": 81.1, "LC-ωPBE-D3(BJ)": 90.8, "ωB97M-V in C-PCM": 92.7}, {"member": "OH⁻ with N(CH₃)₄⁺", "ωB97M-V": 47.1, "PBE0-D3(BJ)": 54.5, "r²SCAN-D4": 51.0, "LC-ωPBE-D3(BJ)": 57.2, "ωB97M-V in C-PCM": 42.7}, {"member": "HO₂⁻, keeping its O–O bond", "ωB97M-V": 56.0, "PBE0-D3(BJ)": 62.4, "r²SCAN-D4": 54.8, "LC-ωPBE-D3(BJ)": 67.0, "ωB97M-V in C-PCM": 51.0}]}, {"quantity": "the free energy of the whole reaction with the neutral reagent, between separate molecules with no explicit water at 25 °C, in kJ/mol", "methods_and_checks": ["Each cluster is a free molecule, whose name gives the bond that breaks after a dash, or as atoms 1 and 2 of its SMILES, and one step's rate isn't a film's etch rate. The functionals' values are def2-TZVPD single points by PySCF 2.15.1, in SMD water unless another continuum is named, on B3LYP-D4's structures, which a learned potential proposed, and with B3LYP-D4's vibrations. Any CCSD(T) is Psi4 1.11's DLPNO, with MP2's correction to the basis limit and ωB97M-V's solvation. The separate reactants are the cluster alone, and the etchant with its waters, each at 1 mol/L but for water, which is pure.", "Against eight measured equilibria, ωB97M-V's net reactions are 28 kJ/mol (109%) too favourable for the four in which HF replaces a borate's OH, and 6 (47%) off on average for the rest.", {"for": ["HF"], "about": "Against the NBS tables (Wagman et al., J. Phys. Chem. Ref. Data 11, Suppl. 2, 1982), ωB97M-V in SMD hydrates a lone HF 14 kJ/mol (43%) too weakly, and a water 4 kJ/mol (16%) too strongly, which by itself makes the side with HF too high."}], "members": [{"member": "water", "ωB97M-V": 3.6, "PBE0-D3(BJ)": 4.1, "r²SCAN-D4": 2.8, "LC-ωPBE-D3(BJ)": 6.0, "CCSD(T)": 4.8, "ωB97M-V in C-PCM": 3.8}, {"member": "HF", "ωB97M-V": -39.1, "PBE0-D3(BJ)": -37.1, "r²SCAN-D4": -41.9, "LC-ωPBE-D3(BJ)": -35.7, "CCSD(T)": -37.4, "ωB97M-V in C-PCM": -36.4}, {"member": "H₃PO₄", "ωB97M-V": 1.5, "PBE0-D3(BJ)": 0.1, "r²SCAN-D4": 1.4, "LC-ωPBE-D3(BJ)": 1.0, "CCSD(T)": 1.8, "ωB97M-V in C-PCM": 0.8}], "agreement": {"margin": 4.0, "all methods": {"on_each_member's_sign": {"agree": 1, "disagree": 0, "too_close_to_tell": 2}, "on_each_pair's_order": {"agree": 2, "disagree": 0, "too_close_to_tell": 1}}, "PBE0-D3(BJ) against ωB97M-V": {"on_each_member's_sign": {"agree": 1, "disagree": 0, "too_close_to_tell": 2}, "on_each_pair's_order": {"agree": 2, "disagree": 0, "too_close_to_tell": 1}, "mean_difference": 0.367, "mean_absolute_difference_as_percent_of_the_mean_size": 8.8, "mean_absolute_difference_in_changes_between_members_as_percent_of_their_mean_size": 8.0}, "r²SCAN-D4 against ωB97M-V": {"on_each_member's_sign": {"agree": 1, "disagree": 0, "too_close_to_tell": 2}, "on_each_pair's_order": {"agree": 2, "disagree": 0, "too_close_to_tell": 1}, "mean_difference": -1.23, "mean_absolute_difference_as_percent_of_the_mean_size": 8.4, "mean_absolute_difference_in_changes_between_members_as_percent_of_their_mean_size": 6.3}, "LC-ωPBE-D3(BJ) against ωB97M-V": {"on_each_member's_sign": {"agree": 1, "disagree": 0, "too_close_to_tell": 2}, "on_each_pair's_order": {"agree": 2, "disagree": 0, "too_close_to_tell": 1}, "mean_difference": 1.77, "mean_absolute_difference_as_percent_of_the_mean_size": 14.3, "mean_absolute_difference_in_changes_between_members_as_percent_of_their_mean_size": 9.1}, "CCSD(T) against ωB97M-V": {"on_each_member's_sign": {"agree": 1, "disagree": 0, "too_close_to_tell": 2}, "on_each_pair's_order": {"agree": 2, "disagree": 0, "too_close_to_tell": 1}, "mean_difference": 1.07, "mean_absolute_difference_as_percent_of_the_mean_size": 7.2, "mean_absolute_difference_in_changes_between_members_as_percent_of_their_mean_size": 3.3}, "ωB97M-V in C-PCM against ωB97M-V": {"on_each_member's_sign": {"agree": 1, "disagree": 0, "too_close_to_tell": 2}, "on_each_pair's_order": {"agree": 2, "disagree": 0, "too_close_to_tell": 1}, "mean_difference": 0.733, "mean_absolute_difference_as_percent_of_the_mean_size": 8.1, "mean_absolute_difference_in_changes_between_members_as_percent_of_their_mean_size": 8.0}}}]}